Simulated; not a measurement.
{"material": "amorphous Hf₅₉Si₂₃Y₁₈ oxide", "nominal_atomic_percent": {"Hf": 20.27, "O": 65.64, "Si": 7.9, "Y": 6.19}, "how_its_cells_were_made": "The learned potential PET-MAD-S 1.6 cooled 6 melts of about 98 atoms (starting temperature 4400 to 4500 K) at 97 to 290 K/ps, with its pressure corrected to DFT's, to 45% of their starting temperature, and then to 300 K in a few ps. VASP, in r²SCAN+rVV10 without spin, then relaxed each glass's atoms and volume at 0 K. Springs kept the hot anions from pairing. So fast a quench leaves more disorder than a real glass has, and the composition may really crystallise or unmix.", "cell": "Number 4 of 6. One cell's values scatter about the glass's.", "atoms_in_the_cell": {"Hf": 20, "O": 65, "Si": 8, "Y": 6}, "structure": {"method": "A learned potential's quench, last relaxed in r²SCAN+rVV10 by our DFT code.", "cubic_cell_side_angstrom": 10.834, "positions_angstrom": {"Hf": [[1.36, 8.46, 8.98], [2.3, 4.94, 3.97], [6.95, 7.72, 4.96], [3.98, 9.04, 10.6], [3.75, 8.58, 4.82], [8.29, 0.38, 4.52], [6.67, 0.1, 9.97], [8.56, 2.67, 9.76], [6.74, 2.65, 7.06], [0.57, 6.8, 6.12], [4.41, 1.52, 5.07], [2.1, 7.7, 1.87], [7.73, 5.71, 8.2], [3.48, 0.29, 7.98], [2.11, 0.34, 2.35], [1.1, 10.39, 5.59], [1.6, 3.08, 6.76], [5.03, 6.28, 2.53], [9.92, 7.06, 3.23], [6.04, 8.26, 8.24]], "O": [[8.12, 7.65, 9.07], [7.58, 7.27, 6.82], [4.03, 4.42, 2.5], [7.64, 1.49, 0.32], [4.02, 0.42, 3.31], [2.85, 2.09, 1.67], [1.82, 3.56, 10.5], [0.51, 3.84, 8.27], [5.46, 8.23, 3.54], [6.69, 6.12, 1.43], [4.9, 1.51, 7.02], [2.93, 2.81, 5.09], [0.63, 6.15, 4.19], [2.03, 9.45, 3.94], [10.35, 8.77, 9.57], [0.66, 0.44, 1.01], [7.89, 1.61, 6.03], [8.08, 4.97, 10.32], [0.03, 2.78, 5.62], [1.79, 5.74, 1.96], [0.21, 8.23, 2.17], [4.33, 7.48, 1.14], [8.73, 7.42, 0.67], [7.56, 9.54, 5.42], [2.94, 9.66, 1.4], [5.17, 7.97, 6.22], [9.99, 10.57, 5.53], [2.85, 2.02, 8.86], [2.06, 10.29, 9.26], [3.87, 8.44, 8.56], [6.32, 5.71, 4.2], [3.4, 4.36, 8.34], [7.19, 9.95, 8.21], [5.82, 6.32, 8.62], [5.73, 10.56, 1.32], [4.65, 0.03, 9.62], [6.39, 4.77, 6.68], [2.51, 7.57, 5.98], [9.96, 6.01, 7.58], [5.43, 2.28, 2.0], [10.73, 5.71, 10.17], [6.28, 0.78, 3.93], [9.54, 1.81, 3.44], [8.34, 9.79, 0.01], [3.53, 10.4, 5.94], [1.07, 1.0, 4.02], [5.98, 8.78, 10.29], [0.58, 8.87, 7.02], [0.84, 3.55, 3.23], [1.68, 4.98, 6.01], [10.04, 2.7, 0.34], [8.22, 3.76, 8.03], [9.69, 1.25, 9.06], [3.26, 6.93, 3.53], [9.79, 7.67, 5.24], [4.1, 5.22, 5.33], [8.03, 7.61, 3.29], [2.18, 7.81, 10.65], [4.36, 3.49, 10.76], [1.65, 0.95, 6.96], [8.27, 10.28, 2.72], [5.71, 3.1, 5.03], [9.3, 5.4, 1.99], [1.48, 6.47, 8.18], [6.8, 1.81, 8.87]], "Si": [[4.11, 3.09, 1.5], [0.1, 2.36, 4.08], [8.94, 8.41, 10.23], [0.24, 5.4, 8.66], [8.18, 5.83, 0.85], [3.17, 3.45, 9.64], [5.46, 0.75, 2.53], [5.62, 4.7, 5.25]], "Y": [[0.8, 1.5, 9.9], [9.05, 9.13, 7.03], [3.73, 6.23, 7.36], [7.01, 8.76, 1.71], [9.35, 0.72, 1.38], [0.36, 4.4, 1.05]]}}, "density": {"method": "The volume that VASP's r²SCAN+rVV10 gave after the learned potential's quench.", "known_error": "It was 4% from the measured density (root mean square) in 45 oxide glasses and dense films.", "g_per_cm3": 7.01}, "thermal_conductivity": {"method": "Calculated by the harmonic theory of Allen and Feldman, in r²SCAN+rVV10 without spin, by our plane-wave PAW DFT code. That relaxed the cell's atoms again at its volume, to 0.003 eV/Å, and found its force constants by perturbation theory, at 500 eV and Γ. They were interpolated to 4×4×4 wavevectors, with the long-ranged forces of the Born charges. A mode's diffusivity sums its couplings to the others by the heat flux, and we gave that sum's delta function a Gaussian's standard deviation of 1.2 meV, which is four spacings of the lower half of the modes. The modes have Bose–Einstein statistics, and the structure is frozen at every temperature. Anharmonicity, the long free paths of sound waves, any electrons' heat and a film's interfaces are left out.", "known_error": "It usually reads low, and it failed its check on films. For about 55 bulk oxide glasses at room temperature, it gave a median 0.8 of the measured value, and 0.65 to 1.1 for eight in ten. About a quarter of those were measured as diffusivities, which we multiplied by our own heat capacities. For 19 oxide and nitride films the median was 0.8 too, but that range was 0.5 to 1.6, and it predicted the changes between one laboratory's films no better than assuming none. In–Zn and In–Ga–Zn oxides read 0.45 to 0.75, and no oxide of Hf or Zr could be checked. Other temperatures are nearly unchecked, and the cold values can be much lower still, as Si₃N₄'s was at 100 K.", "at_300_k_w_per_m_k": 0.734, "along_x_y_and_z_at_300_k_w_per_m_k": [0.729, 0.704, 0.768], "by_temperature_w_per_m_k": {"100 K": 0.385, "150 K": 0.518, "200 K": 0.614, "250 K": 0.684, "300 K": 0.734, "400 K": 0.797, "500 K": 0.834, "600 K": 0.857}}, "dielectric_response": {"method": "Perturbation theory in r²SCAN+rVV10 by our DFT code, on a shifted 2×2×2 mesh, with the ions' part from the harmonic modes at Γ. One soft mode can dominate that part in a cell.", "known_error": "These weren't themselves checked against measurements. In 356 oxide cells both constants were a median 2% above those of a method in VASP, whose static constant erred by about 25% against measured oxides. That one was 1.6 to 1.8 times too high for five of nine films with much La or Zr, and only 0.4 to 0.6 of the four highest measured constants, those of Nb₂O₅, SrTa₂O₆, LaLuO₃ and a bismuth borate.", "electronic_dielectric_constant": 3.73, "static_dielectric_constant": 15.4, "mean_born_charges_e": {"Hf": 4.82, "O": -2.26, "Si": 3.48, "Y": 3.82}}, "notes_on_the_results": {"remarks": ["1 of the 6 melts showed Bragg peaks at first, and ended amorphous only when cooled again, faster."]}, "run_times": ["r²SCAN+rVV10 relaxation, perturbation theory with a field and Allen–Feldman sums in our DFT code (99 atoms): 722 s on 16 vCPUs (AMD EPYC)."]}